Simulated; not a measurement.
{"formula": "Sr2OIBr", "space_group": "C2/m", "property": "orbital make-up of the electronic states", "method": {"name": "r²SCAN+rVV10, with Löwdin's projections of the states", "program": "our DFT code", "known_error": "In our tests on 61 crystals, our DFT code and VASP agreed within 0.05 eV on a centre and 1 point on a share nine times in ten, but another choice of orbitals often changes a share by 10 to 60% of itself, and typically moves a centre by 0.1 eV, or by 0.3 for an early metal's d and 0.7 for a metal's p."}, "notes": ["Our DFT code projects the states on free atoms' orbitals, made orthogonal by Löwdin's method, and our own script averages over energy, so counts and shares are approximate.", "A shell's centre is the mean energy of the middle 80% of its filled states, over all its element's atoms, and its marks are the means around their 10% and 90% points. Its count includes its share of the bonds, so a formally empty shell has one too.", "What a shell has below the lowest energy that is counted, as in the 2s bands of N, O and F, is left out, so its count can be short.", "Energies are from the valence-band top, and states are counted down to −12 eV. A shell may have gaps between its marks, so its centre is a mean and needn't be a level. Weight in a distant band can pull a mark far out, and the centre too.", "The shares of the highest filled and the lowest empty state are means over any states that are degenerate with them. Those within 0.3 eV can differ, since a flatter band nearby can outweigh that state.", "The rest of the states lies in shells that aren't named, such as most elements' outer s, or in no orbital, as between the atoms. At the lowest empty state it is so large that the named shells are a poor description. Most metals' empty p shells aren't projected on, so their neighbours' counts and shares take in part of that weight.", "The empty d shell of Sr is projected on for the shares, and not for the counts.", "The d shell of Sr is wide enough to take in part of the neighbours' states, so its weight in the filled states can be too high.", "These states are calculated without spin–orbit coupling, which would split Br 4p and I 5p.", "The remaining notes are on the crystal's structure and ground state.", "The gap in r²SCAN+rVV10 is typically 20 to 30% too narrow, by our tests."], "values": {"filled_shells": {"O 2p": {"electrons_per_atom": 5.4, "centre_eV": -0.38, "lower_mark_eV": -1.0, "upper_mark_eV": -0.1}, "I 5p": {"electrons_per_atom": 5.7, "centre_eV": -1.62, "lower_mark_eV": -2.4, "upper_mark_eV": -0.9}, "Br 4p": {"electrons_per_atom": 5.7, "centre_eV": -2.2, "lower_mark_eV": -2.7, "upper_mark_eV": -1.5}}, "shares_within_0.3_eV_of_the_valence_band_top_percent": {"O 2p": 79, "Sr 4d": 8, "I 5p": 8, "Br 4p": 2, "the rest": 3}, "shares_within_0.3_eV_of_the_conduction_band_bottom_percent": {"Sr 4d": 57, "Br 4p": 3, "I 5p": 3, "the rest": 37}, "shares_of_the_highest_filled_state_percent": {"O 2p": 82, "I 5p": 8, "Sr 4d": 5, "Br 4p": 2, "the rest": 3}, "shares_of_the_lowest_empty_state_percent": {"Sr 4d": 5, "I 5p": 2, "Br 4p": 1, "the rest": 92}}, "structure": {"cell": {"a": 15.632, "b": 4.377, "c": 9.55, "beta": 98.28}, "sites": [["Sr", "4i", 0.1586, 0, 0.4557], ["Sr", "4i", 0.3379, 0, 0.2078], ["O", "4i", 0.3092, 0, 0.4325], ["I", "4i", 0.3265, 0, 0.8494], ["Br", "4i", 0.0318, 0, 0.7162]], "relaxed_in": "r²SCAN+rVV10", "starting_structure": "a calculated one from the Alexandria database"}, "ground_state": {"method": "r²SCAN+rVV10", "program": "our DFT code", "energy_above_hull_meV_per_atom": 45, "magnetic_order": "none"}, "run_times": {"this_property": ["Our DFT code, r²SCAN+rVV10 single point with density of states, 2 runs (10 atoms, 108 k-points, 1,014-point k-mesh for the density of states): 53 to 57 s each on 16 vCPUs (Intel Xeon).", "Of these, the runs added for the analysis of the shells (methods run: r²SCAN+rVV10) used 14 vCPU-minutes.", "Of these, the runs added for the analysis of the band edges (methods run: r²SCAN+rVV10) used 15 vCPU-minutes.", "A calculation may also rest on runs that weren't added for it."]}}